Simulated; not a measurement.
{"formula": "CsNa2MoF6", "space_group": "P2_1/c", "property": "Bader charges", "method": {"name": "r²SCAN+U (U = 2.7 eV on Mo), with Bader's analysis of the density", "program": "our DFT code", "known_error": "In our tests on over 100 crystals, our DFT code's and VASP's mean charges of an element differed by 0.01 e in the median, and by about 0.3 e at most, in perchlorates, where our DFT code's match a calculation with all the electrons."}, "notes": ["A Bader charge is not an oxidation state: in a salt it's usually smaller, and in an alloy it also counts how the atoms share the space.", "Our own script averages the atoms' charges, and gives any maximum of the density on a bond between two like atoms of a non-metal or metalloid to those atoms.", "The remaining notes are on the crystal's structure and ground state.", "The gap in r²SCAN+U may be too narrow, but a U on Mo or W can also open a gap in a crystal that is really a metal.", "r²SCAN+U can choose the wrong magnetic order, or give one to a crystal that really has none."], "caution": "The crystal's structure or ground state is in some doubt; see the notes after the results.", "structure": {"cell": {"a": 6.394, "b": 6.245, "c": 10.574, "beta": 126.53}, "sites": [["Cs", "2a", 0, 0, 0], ["Na", "4e", 0.3132, 0.034, 0.7894], ["Mo", "2d", 0.5, 0, 0.5], ["F", "4e", 0.1107, 0.5824, 0.8406], ["F", "4e", 0.4111, 0.1902, 0.015], ["F", "4e", 0.4854, 0.627, 0.1772]], "relaxed_in": "r²SCAN+U (U = 2.7 eV on Mo)", "starting_structure": "a calculated one from the Alexandria database"}, "values": {"mean_charges_e": {"Cs": 0.92, "Na": 0.91, "Mo": 2.15, "F": -0.82}, "mean_basin_volumes_Å3": {"Cs": 35.7, "Na": 9.0, "Mo": 13.2, "F": 16.7}}, "ground_state": {"method": "r²SCAN+U", "program": "our DFT code", "energy_above_hull_meV_per_atom": 59, "magnetic_order": "ferromagnetic", "kind_of_order_is_decided_in_this_method": false}, "notes_on_the_results": {"notes": ["The remaining notes are on the crystal's structure and ground state.", "The magnetic order is undecided, since the lowest states are too close to rank with confidence.", "The gap depends on the order: in r²SCAN+U and on the same k-points, another state, with opposed spins and no net moment, has a gap that is 0.05 eV wider."]}, "run_times": {"this_property": ["Our DFT code, r²SCAN+U single point with Bader charges (20 atoms, 120 k-points, spin-polarised): 48 s on 16 vCPUs (Intel Xeon)."]}}